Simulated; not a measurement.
{"formula": "Cu3Fe2(SeO3)6", "space_group": "P2_1/c", "property": "effective masses", "method": {"name": "r²SCAN+U without spin–orbit coupling or phonons, as the bare bands' conductivity masses, averaged over each edge's carriers at 300 K", "program": "The DFT code and BoltzTraP2 26.3.1"}, "notes": ["A carrier's mass is the harmonic mean over directions.", "The distance to the next band is the least at one k-point, among the states within 0.1 eV of the edge.", "The moments are held in their order, which a real crystal may have lost at 300 K. Another order, even of nearly the same energy, can halve or double a heavy mass.", "Values are capped at 50 mₑ. A heavier mass is only rough, and the interpolation's noise can make it far too light.", "These masses can depend strongly on the U, and with the same U two codes differed by a quarter in one of our tests. Real carriers in such a crystal may hop as small polarons, which are left out.", "The remaining notes are on the crystal's structure and ground state.", "A real form can lie above another if it is made at high pressure or temperature. DFT can also misrank two forms, as r²SCAN puts rutile above anatase, and hcp Co above bcc.", "r²SCAN binds monovalent Cu in oxides too weakly against divalent Cu and the metal, by about 0.1 eV for each Cu atom in our test against measurement. So it makes Cu₂O unstable against CuO and Cu, though the real one is stable.", "r²SCAN+U can choose the wrong magnetic order, or give one to a crystal that really has none."], "caution": "Some of these results are doubtful; see the notes after them.", "values": {"electron_mass_mₑ": "over 50", "electron_masses_by_direction_mₑ": {"at 13° from the normal to the ab plane": "over 50", "along b": "over 50", "at 13° from a": "over 50"}, "electron_density_of_states_mass_mₑ": 18, "effective_density_of_conduction_states_at_300_K_per_cm3": 1.9e+21, "distance_to_the_next_conduction_band_of_its_spin_eV": 0.0, "hole_mass_mₑ": 16, "hole_masses_by_direction_mₑ": {"at 5° from [10−1]": 7.4, "along b": 40, "at 25° from the normal to the bc plane": 40}, "hole_density_of_states_mass_mₑ": 11, "effective_density_of_valence_states_at_300_K_per_cm3": 8.8e+20, "distance_to_the_next_valence_band_of_its_spin_eV": 0.0}, "structure": {"cell": {"a": 5.418, "b": 18.953, "c": 9.151, "beta": 123.9}, "sites": [["Cu", "2a", 0, 0, 0], ["Cu", "4e", 0.2925, 0.0116, 0.6789], ["Fe", "4e", 0.2719, 0.1566, 0.2395], ["Se", "4e", 0.0369, 0.7211, 0.0609], ["Se", "4e", 0.2373, 0.5961, 0.8591], ["Se", "4e", 0.4255, 0.6166, 0.4736], ["O", "4e", 0.013, 0.714, 0.2393], ["O", "4e", 0.0716, 0.1935, 0.9929], ["O", "4e", 0.0762, 0.5781, 0.3881], ["O", "4e", 0.1283, 0.5368, 0.9558], ["O", "4e", 0.2986, 0.5389, 0.7351], ["O", "4e", 0.3299, 0.0566, 0.8774], ["O", "4e", 0.4083, 0.1092, 0.471], ["O", "4e", 0.4119, 0.7298, 0.162], ["O", "4e", 0.4751, 0.5933, 0.3092]], "relaxed_in": "r²SCAN+U (U = 2.5 eV on Fe)", "starting_structure": "a measured one from the Crystallography Open Database"}, "ground_state": {"method": "r²SCAN+U", "program": "dft", "energy_above_hull_meV_per_atom": 6, "magnetic_order": "antiferromagnetic"}, "notes_on_the_results": {"notes": ["Electrons: 160 mₑ at 13° from the normal to the ab plane, 350 along b and 430 at 13° from a, with a harmonic mean of 260. Their density-of-states mass, with all bands and valleys, is 17.6 mₑ. At the edge's own wavevector, the next band of its spin lies 0.01 eV higher. Among the states within 0.1 eV of the edge, that vertical distance falls to zero.", "The gap of these bands, 1.33 eV, is well under HSE06's, 3.36, but HSE06 can overstate the gaps of such compounds, so either may be the nearer.", "The magnetic cell is twice as large as the crystal's primitive cell. That folds the bands, so the next band can be the same one, brought from another wavevector.", "The remaining notes are on the crystal's structure and ground state.", "The crystal lies 6 meV per atom above another structure of this formula, a measured one (COD 1558109) in space group P2_1/c too but with its atoms arranged differently.", "The crystal has moments on Cu, which has no U, and in our tests on such compounds the gap in r²SCAN+U was typically a third of HSE06's."], "on_the_method": {"known_error": "We have no test on magnets or on bands as narrow as its electrons' and holes', whose masses depend strongly on the functional and the U, and whose real carriers often hop as small polarons."}}, "run_times": {"this_property": ["r²SCAN+U single point with band energies, 9 runs (116 atoms, 24 k-points, spin-polarised): from 5.1 min (bands at 2 k-points) to 25 min (bands at 108 k-points) on 16 vCPUs (AMD EPYC), summing to 2.8 h.", "BoltzTraP2, band interpolation and Boltzmann transport (116 atoms, 36 bands, 84 irreducible k-points): 7 s on 4 vCPUs (Intel Xeon).", "Together these used 45 vCPU-hours."]}}